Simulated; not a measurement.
{"formula": "Rb3AmO4", "space_group": "P2/c", "property": "Bader charges", "method": {"name": "r²SCAN, with Bader's analysis of the density", "program": "our DFT code", "known_error": "In our tests on over 100 crystals, our DFT code's and VASP's mean charges of an element differed by 0.01 e in the median, and by about 0.3 e at most, in perchlorates, where our DFT code's match a calculation with all the electrons."}, "notes": ["A Bader charge is not an oxidation state: in a salt it's usually smaller, and in an alloy it also counts how the atoms share the space.", "Our own script averages the atoms' charges, and gives any maximum of the density on a bond between two like atoms of a non-metal or metalloid to those atoms.", "The values leave out spin–orbit coupling.", "The remaining notes are on the crystal's structure and ground state.", "Nearly all the compounds of Am from which the hull is built are copies of like elements' compounds, so a missing competing phase is likelier than usual.", "A partly filled 5f shell has several states in r²SCAN, and a calculation can end in one that is up to 0.1 eV per atom above the lowest, with another gap and another ranking of the magnetic orders. In our tests against measurement, r²SCAN bound trivalent americium too weakly, by about 0.8 eV for each Am atom, and tetravalent by 0.4. So it can make americium divalent where it really isn't.", "r²SCAN puts the filled 5f levels of americium too high and the empty ones too low, so the real gap may be much wider than r²SCAN's, as it was by 1.5 to 2 eV in our tests of three dioxides.", "r²SCAN can choose the wrong magnetic order, or give one to a crystal that really has none."], "caution": "The crystal's structure or ground state is in some doubt; see the notes after the results.", "structure": {"cell": {"a": 6.822, "b": 7.771, "c": 6.289, "beta": 108.42}, "sites": [["Rb", "2e", 0, 0.1166, 0.25], ["Rb", "2e", 0, 0.6372, 0.25], ["Rb", "2f", 0.5, 0.3886, 0.25], ["Am", "2f", 0.5, 0.8935, 0.25], ["O", "4g", 0.302, 0.2942, 0.5732], ["O", "4g", 0.3273, 0.0864, 0.0089]], "relaxed_in": "r²SCAN", "starting_structure": "a guess, made by putting other elements into another crystal's structure, with its cell estimated from like compounds, by learned potentials and a fit to DFT's volumes"}, "values": {"mean_charges_e": {"Rb": 0.83, "Am": 2.35, "O": -1.21}, "mean_basin_volumes_Å3": {"Rb": 25.7, "Am": 15.5, "O": 16.4}}, "ground_state": {"method": "r²SCAN", "program": "our DFT code", "energy_above_hull_meV_per_atom": 0, "magnetic_order": "ferromagnetic", "kind_of_order_is_decided_in_this_method": false}, "notes_on_the_results": {"notes": ["The remaining notes are on the crystal's structure and ground state.", "The ground state's moments on americium are the spins alone, without the orbital moments that spin–orbit coupling brings. The real moments on americium, and their order, may be quite different, or they may vanish.", "The magnetic order is undecided, since the lowest states are too close to rank with confidence."]}, "run_times": {"this_property": ["Our DFT code, r²SCAN single point with Bader charges (16 atoms, 120 k-points, spin-polarised): 36 s on 16 vCPUs (Intel Xeon)."]}}